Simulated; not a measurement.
{"formula": "Sc4MgRh2Ga", "space_group": "R-3m", "property": "optical response and colour of a metal", "method": {"name": "r²SCAN", "program": "dft", "known_error": "In our tests on 21 metals, its reflectance near 633 nm missed the measured one by 4 percentage points in the median, but by 19 to 28 in copper, TiN and AuAl₂, and in an earlier test by 38 in VN."}, "notes": ["The spectrum is that of independent particles, without local fields or spin–orbit coupling. The free electrons' damping isn't calculated, but taken as 0.1 eV. The transitions between bands are smeared by 0.1 eV, and their lifetimes, which would smooth peaks and dips, are left out.", "A reflectance is a flat surface's at normal incidence, and the colour is that of its mirror reflection in daylight. They and ε are means over polarisations. The film is free-standing and has that mean ε, and the sunlight is AM1.5G. The sphere is far smaller than the wavelength, and a value for a range is a mean over photon energy. The dip is the lowest clear local minimum from 390 to 750 nm, and its place is only rough.", "The lowest plasmon is taken as the first energy at which ε₁ rises through zero with an ε₂ under 2, or under 5 if that zero is sharp. The strongest peak of energy loss can lie far higher. Over 8 eV ε₁ often grazes zero, so the plasmon can be many eV wide, and another zero could have counted. Its energy hasn't been tested against measurement."], "structure": {"cell": {"a": 4.677, "c": 23.164}, "sites": [["Sc", "6c", 0, 0, 0.1274], ["Sc", "6c", 0, 0, 0.378], ["Mg", "3a", 0, 0, 0], ["Rh", "6c", 0, 0, 0.2536], ["Ga", "3b", 0, 0, 0.5]], "relaxed_in": "r²SCAN", "starting_structure": "a calculated one from the Alexandria database"}, "values": {"unscreened_plasma_energy_of_free_electrons_eV": 3.38, "least_unscreened_plasma_energy_over_polarisations_eV": 3.11, "polarisation_of_plasmon_and_onset": "across c", "lowest_plasmon_eV": 13.07, "interband_onset_eV": null, "reflectance_percent": {"450 nm": 41, "550 nm": 34, "633 nm": 37, "650 nm": 39}, "permittivity_at_633_nm": {"ε1": 1.1, "ε2": 8.5}, "dip_in_reflectance": {"wavelength_nm": 570, "reflectance_percent": 34}, "interband_ε2": {"0.5 eV": 74, "0.75 eV": 51, "1 eV": 33, "1.25 eV": 21, "1.5 eV": 12, "2 eV": 8.4, "3 eV": 12, "5 eV": 9.5}, "colour_CIELAB": {"L*": 66, "a*": 3, "b*": -6, "C*": 7}, "sunlight_absorbed_by_an_opaque_piece_percent": 46, "daylight_through_a_10_nm_film_percent": 43, "width_of_hyperbolic_range_eV": 0.0, "absorption_of_a_small_sphere_in_water_um2_per_um3": {"400 to 700 nm": 16, "700 to 1350 nm": 8.7}, "mean_interband_ε2_from_800_to_2500_nm": 36}, "ground_state": {"method": "r²SCAN", "program": "dft", "energy_above_hull_meV_per_atom": 89, "magnetic_order": "none"}, "notes_on_the_results": {"notes": ["The free electrons' plasma energy is 3.38 eV (3.5 across c and 3.1 along c). The plasmon is given for light polarised across c, where the crystal conducts best. That polarisation's ε₁ first rises through zero at 1.87 eV, but with an ε₂ of 8.2 that is too damped to count as a plasmon. The lowest zero that is sharp, or has little loss, is the plasmon at 13.07 eV.", "Up to 8 eV, the mean ε₂ of the transitions between bands has a local peak of 15 at 3.5 eV. For light polarised across c, the ε₂ of the transitions between bands is already over 1 at 0.3 eV, the lowest energy that is looked at, so no onset is given. A clear window, in which it stays under 1 just above the plasmon, is looked for only where the plasmon lies under 5 eV.", "At 633 nm, depending on the polarisation, it reflects 36% across c and 39% along c, a contrast of 3 points.", "Between 0.5 and 5 eV, a small sphere of it in water absorbs with its most prominent peak at 1.83 eV, where its cross-section for each volume is 21 μm² per μm³ and ε is −0.84 + 8.4i for the polarisation that absorbs most. By 5 eV that cross-section has risen further, to 56. The sphere's plasmon needs ε₁ near −3.5 and a small ε₂.", "From 1.88 eV to 1.93 eV, ε₁ is negative for one polarisation and positive for another. But to count as hyperbolic it has to be larger in size than ε₂ in both, and no such range is 0.05 eV wide. Within that stretch it comes nearest at 1.90 eV, where ε is 0.49 + 8.2i across c and −0.51 + 9.0i along c."]}, "run_times": {"this_property": ["r²SCAN single point with independent-particle optics (8 atoms, 500 k-points, 125 bands, k·p interpolation between the k-points): 67 s on 4 vCPUs (AMD EPYC)."]}}